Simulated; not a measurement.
{"title": "CCl₂ leaving (*Si)₂(*SiCl)CCl, with its neighbour's Cl, on Si(100)-(2×1), with one Cl on each dimer atom", "sort": "elimination of a divalent product", "process": "chemical etching, by neutral molecules or atoms in a vacuum, with no ions, light or solvent", "equation": "(*Si)₂(*SiCl)CCl → the surface without it + CCl₂(g)", "notation": "A star marks an atom that is bound to the rest of the solid, a dot a dangling bond, and (g) one molecule or atom in the gas.", "surface": "Si(100)-(2×1), with one Cl on each dimer atom. C took the place of the reacting Si atom.", "series": [{"series": "A surface atom takes its neighbour's end group and leaves with two (the surface: Si(100)-(2×1), with one Cl on each dimer atom; the site: 1; the atom's end groups: Cl; the atom's bonds to the solid: 3; the group that moves: Cl)", "what_changes": "the reacting element", "here": "C"}, {"series": "A surface atom takes its neighbour's end group and leaves with two (the surface: Si(100)-(2×1), with one X on each dimer atom; the site: 1; the atom's end groups: X; the atom's bonds to the solid: 3; the reacting element: C; the group that moves: X)", "what_changes": "the halogen X", "here": "Cl"}], "method": {"slab": "The slab was cut from the bulk crystal, with 7 atomic layers and an H-capped back. The lowest 2 layers and their H are held. For this record DFT relaxed all but the 32 held atoms of the slab's 80 (Si₅₅CH₁₆Cl₈), in a periodic cell of 10.87 by 10.87 Å at 90° (1.18 nm²) that is 25 Å high. The cell's sides and the held atoms' places were set beforehand, with our DFT code, another plane-wave PAW code.", "dft": "Plane-wave PAW DFT in VASP 6.6.1, with a cutoff of 500 eV, a 2×2 mesh of k-points shifted from Γ by 0.5 and 0.5 of a step, Gaussian smearing of 0.01 eV and a dipole correction. Each gas is one molecule in a box, at the same cutoff. The PAW datasets are VASP's C_GW_new, Cl_h, H_GW and Si, whose projectors are applied in real space on slabs. Structures were converged on r²SCAN+rVV10's own forces, to 0.03 eV/Å unless a doubt says otherwise, by our optimiser, in which a learned potential only chooses the next point. Each energy is then a single point from a fresh start, with its total moment held at a whole number. Where a closed shell on a slab had orbitals that polarise easily, or a narrow gap, a start with opposed moments was tried too, and a triplet if that won, if the gap was narrow or, in r²SCAN+rVV10, if one atom had filled and empty levels close together. A molecule with a small gap was tried at other total moments. Other methods began from r²SCAN+rVV10's moments, and on a slab kept an open shell's total. The lowest state is given, and that search can miss a lower one. The values in HSE06-D3(BJ), rev-vdW-DF2 and RPBE are such single points on r²SCAN+rVV10's structures, and not those methods' own minima or saddles. RPBE has no dispersion term, so can put a state that dispersion binds, as it does a large adsorbed molecule, far too high. Short launches in RPBE start each run, seed its spins, and print the charges of r²SCAN+rVV10's orbitals, which they then hold still. Their energies and forces, of which VASP can warn, aren't used. HSE06's exact exchange is on VASP's coarser grid (PRECFOCK = Fast), which by an estimate puts about 1% of such cases off by 0.02 to 0.05 eV, or over 10% of a small value.", "search": "Paths were searched with the potential PET-MAD (PET-MAD-S 1.6, learned from r²SCAN without spin), with D3(BJ) added. From 3 choices of reacting atoms it relaxed 109 poses with the bonds half made, tried to climb from 11 of them to saddles, and drove the bonds from 10 other starts, and found 10 paths, repeats included. The choices were of these sorts: directly; with the two other neighbours drawn together; with the giver drawn towards the vacancy. 6 of the lowest paths were then tried in DFT. The record gives the lowest, preferring those without side reactions. Each saddle has a negative curvature in DFT, and was followed down on both sides. A lower path, or another reaction altogether, may exist. Beside those counts, a second search from 25 new starts, with another learned potential, offered DFT two further paths. The lowest product was also sought by a second search, from new starts.", "zero_point_terms": "They are harmonic, from the vibrations of 14 atoms at and around the reacting bonds, with all the others held. DFT's are from central differences of 0.03 Å, which soften the turning of an X–H, so that a free H₂'s or HF's reads up to about 200i cm⁻¹. "}, "known_errors": ["Against seven measured activation energies of eliminations from silanes, halodisilanes and germanes in the gas, r²SCAN+rVV10 with zero-point terms was off by 0.18 eV on average (8%), and missed our mark on the changes between like reactions (0.28 eV off, or about 100% of their mean size). On those molecules ωB97M-V (7%) and CCSD(T) (5%) met our marks. Taking SiF₂, SiCl₂, GeCl₂ or GeBr₂ out of a whole dimer on a perfect (100) terrace needed about twice the energy that their measured desorption temperatures imply (2.1 eV or 93% more, for an assumed prefactor of 10¹⁴ per second), which missed our mark, so a real face probably loses them by another route. These checks, and any counts of repeated searches, are from calculations in our DFT code, another code. The quickest 26 of 28 steps that were searched afresh in both codes had the same sort of outcome, though in one a search found only a part of the path. Their r²SCAN+rVV10 barriers and other energies differed by a mean 0.018 eV (under 2%), and by at most 0.05 eV but for two reaction energies (0.13 and 0.28 eV), whose searches probably found different products. The other 2 weren't compared.", "In a random 44 steps with a whole barrier, a harder search from another seed moved that by a mean 0.04 eV (3%), and lowered no highest saddle by over 0.05 eV, but in two it found only a barrier 0.3 or 0.5 eV (5 or 48%) higher. Of eight with a partial or stray path, it lowered one by 1.05 eV (75% of those barriers' mean). Of 11 with no barrier, it gave a saddle in one. ", "Energies are electronic ones, extrapolated to no smearing, with no zero-point, thermal or entropy terms and no spin–orbit coupling. They hold for this slab and coverage, and the slab's size wasn't varied for this case."], "doubts": ["This takes an atom from a perfect terrace, and leaves its neighbour stranded beside the vacancy. On a real face that neighbour can move away, and atoms at steps and defects can leave first, which weren't calculated.", "Some of these results are doubtful; see the notes after them."], "reacting_bonds": {"mechanism_searched": "The reacting C atom takes Cl from a neighbour to which it's bonded, and parts from all three of its neighbours.", "site_and_mechanism": "with the giver drawn towards the vacancy", "bonds_to_form": ["C49–Cl76"], "bonds_to_break": ["Si52–Cl76", "C49–Si41", "C49–Si48", "C49–Si52"], "pairs_that_the_search_drew_together": ["Si52–Si41", "Si52–Si48"]}, "outcome": "One saddle was found on the path. After that the new bonds are made, but what leaves had to be dragged off, and fell back when it was let go, so the path's end is no minimum. The path's end lies 1.85 eV above the saddle, so the whole step needs more than its barrier. The step's largest rise is from the surface before the step to the products apart.", "values": [{"quantity": "barrier, for a part of the step", "definition": "The energy of the saddle less that of the surface before the step.", "eV": {"r²SCAN+rVV10": 5.01, "HSE06-D3(BJ)": 5.08, "rev-vdW-DF2": 4.72, "RPBE": 4.59}, "agreement": "The slab's 3 methods with dispersion span 0.36 eV, or 7% of r²SCAN+rVV10's value.", "zero_point_term_to_add_eV": {"r²SCAN+rVV10": -0.09}}, {"quantity": "largest rise", "definition": "Each method's own largest rise from one state to a later one, between the reactants and the products, among the states that it calculated. In r²SCAN+rVV10 it's from the surface before the step to the products apart.", "eV": {"r²SCAN+rVV10": 7.42, "HSE06-D3(BJ)": 7.45, "rev-vdW-DF2": 6.85, "RPBE": 5.84}, "agreement": "The slab's 3 methods with dispersion span 0.60 eV, or 8% of r²SCAN+rVV10's value.", "zero_point_term_to_add_eV": {"r²SCAN+rVV10": -0.15}}, {"quantity": "reaction energy", "definition": "The energy of the products apart less that of the surface before the step. It's negative where the step releases energy. The surface after is the lowest of 3 relaxed forms.", "eV": {"r²SCAN+rVV10": 7.42, "HSE06-D3(BJ)": 7.45, "rev-vdW-DF2": 6.85, "RPBE": 5.84}, "agreement": "The slab's 3 methods with dispersion agree on the sign, and span 0.60 eV, or 8% of r²SCAN+rVV10's value. RPBE, without dispersion, has the same sign as r²SCAN+rVV10.", "zero_point_term_to_add_eV": {"r²SCAN+rVV10": -0.15}}], "notes": ["Where two minima follow each other on the path, the saddle between them wasn't located. They can differ in conformation or in bonding.", "A separate search over sites and conformers found no product of this equation alone that lies more than 0.05 eV below this path's.", "No rate is given, since the barrier or the vibrations that were calculated don't support one.", "HSE06-D3(BJ)'s values, and any that build on them, are less sure for the saddle, where r²SCAN+rVV10's gap is under 0.3 eV, since exact exchange on so few k-points can open a false gap."], "states": {"about": "All of these are r²SCAN+rVV10's, unless a key names another method. An atom's number is its place in the cell, and a bonded neighbour is any atom within about 1.3 times the sum of the covalent radii, which at a saddle can be a mere contact. Energies count from the surface before the step, with any arriving gas far away. An imaginary wavenumber is from DFT's curvature along a direction that the optimiser's model gave, so its size is roughly a lower limit. An atom's moment is that within its Voronoi cell. A slab's gap and edges are those of the whole thin slab at its k-points, surface states and underside included, so they aren't the material's own. Those points omit Γ, so they can overstate even the slab's gap, and serve only to compare states. Where a molecule has no bound empty level, its LUMO is a state of its box. The dipole is the whole cell's, and is positive where its positive end is on top. Bader's charges are left out where their basins were doubtful, and on a slab with covalent bonds between like atoms, where their signs can mislead. Hirshfeld's are on another scale, and are usually several times smaller. ", "in_order": [{"state": "the surface before the step", "is": "a minimum", "energy_eV": 0.0, "lengths_Å": {"C49–Cl76": 3.29, "Si52–Cl76": 2.05, "C49–Si41": 1.97, "C49–Si48": 1.97, "C49–Si52": 2.03, "Si52–Si41": 3.24, "Si52–Si48": 3.24}, "bonded_neighbours_Å": {"Si41": "C49 1.97, Si37 2.33, Si34 2.40, Si50 2.41", "Si48": "C49 1.97, Si36 2.33, Si33 2.40, Si56 2.41", "C49": "Cl73 1.83, Si48 1.97, Si41 1.97, Si52 2.03", "Si52": "C49 2.03, Cl76 2.05, Si44 2.38, Si43 2.39", "Cl76": "Si52 2.05"}, "hirshfeld_charges_e": {"Si41": 0.08, "Si48": 0.08, "C49": -0.18, "Si52": 0.18, "Cl76": -0.08}, "gap_eV": {"r²SCAN+rVV10": 1.45, "HSE06-D3(BJ)": 1.91}, "band_edges_from_the_vacuum_eV": {"r²SCAN+rVV10": {"highest_filled": -6.22, "lowest_empty": -4.77}, "HSE06-D3(BJ)": {"highest_filled": -6.5, "lowest_empty": -4.59}}, "dipole_e_Å": -0.63}, {"state": "the path's start", "is": "a minimum", "energy_eV": 0.0, "lengths_Å": {"C49–Cl76": 3.29, "Si52–Cl76": 2.05, "C49–Si41": 1.97, "C49–Si48": 1.97, "C49–Si52": 2.03, "Si52–Si41": 3.24, "Si52–Si48": 3.24}}, {"state": "the saddle", "is": "a saddle", "energy_eV": 5.01, "lengths_Å": {"C49–Cl76": 1.86, "Si52–Cl76": 2.37, "C49–Si41": 3.83, "C49–Si48": 4.01, "C49–Si52": 1.81, "Si52–Si41": 3.77, "Si52–Si48": 3.76}, "angles_deg": {"Si52–Cl76–C49": 49, "Si41–C49–Cl76": 145, "Si48–C49–Cl76": 138, "Si52–C49–Cl76": 80}, "imaginary_wavenumber_per_cm": 243, "bonded_neighbours_Å": {"Si41": "Si37 2.35, Si34 2.38, Si50 2.39", "Si48": "Si36 2.34, Si33 2.38, Si56 2.40", "C49": "Cl73 1.67, Cl76 1.86, Si52 1.81", "Si52": "C49 1.81, Si44 2.31, Si43 2.33, Cl76 2.37", "Cl76": "C49 1.86, Si52 2.37"}, "hirshfeld_charges_e": {"Si41": -0.03, "Si48": -0.03, "C49": -0.09, "Si52": 0.18, "Cl76": 0.08}, "moments_muB": {"cell": 0.0, "C49": 0.5, "Si41": -0.21, "Si48": -0.19, "Cl73": 0.11}, "gap_eV": {"r²SCAN+rVV10": 0.13, "HSE06-D3(BJ)": 0.37}, "dipole_e_Å": -0.42}, {"state": "intermediate 1", "is": "a minimum", "energy_eV": 4.42, "lengths_Å": {"C49–Cl76": 1.71, "Si52–Cl76": 3.04, "C49–Si41": 3.65, "C49–Si48": 4.19, "C49–Si52": 1.84, "Si52–Si41": 2.63, "Si52–Si48": 3.41}}, {"state": "the path's end", "is": "no minimum, but the point to which the atoms were dragged", "energy_eV": 6.85, "lengths_Å": {"C49–Cl76": 1.72, "Si52–Cl76": 3.88, "C49–Si41": 4.63, "C49–Si48": 4.64, "C49–Si52": 2.72, "Si52–Si41": 2.47, "Si52–Si48": 2.46}, "other_bonds_since_the_reactants": "Si43–Si52 and Si44–Si52 parted"}, {"state": "the surface after the step", "is": "a minimum", "lengths_Å": {"Si52–Si41": 3.47, "Si52–Si48": 3.47}, "bonded_neighbours_Å": {"Si41": "Si37 2.36, Si34 2.38, Si50 2.47", "Si48": "Si36 2.36, Si33 2.38, Si56 2.47", "Si52": "Si44 2.36, Si43 2.36"}, "hirshfeld_charges_e": {"Si41": 0.02, "Si48": 0.02, "Si52": 0.08}, "gap_eV": {"r²SCAN+rVV10": 0.76, "HSE06-D3(BJ)": 1.13}, "band_edges_from_the_vacuum_eV": {"r²SCAN+rVV10": {"highest_filled": -6.03, "lowest_empty": -5.28}, "HSE06-D3(BJ)": {"highest_filled": -6.27, "lowest_empty": -5.14}}, "dipole_e_Å": -0.6}, {"state": "the leaving gas", "is": "a molecule of CCl₂", "lengths_Å": {"C49–Cl76": 1.72}, "bonded_neighbours_Å": {"C49": "Cl76 1.72, Cl73 1.72", "Cl76": "C49 1.72"}, "hirshfeld_charges_e": {"C49": -0.03, "Cl76": 0.02}, "homo_lumo_gap_eV": {"r²SCAN+rVV10": 2.25, "HSE06-D3(BJ)": 3.38}}]}, "structures": {"about": "Positions in Å of the reacting groups and the atoms that hold them, with the vacuum along +z. The minima and saddles are r²SCAN+rVV10's. The slab is periodic in its plane, so two bonded atoms may be printed a cell apart.", "the path's start": "Si33 0.05 5.45 12.51; Si34 2.70 8.10 12.51; Si36 2.72 2.70 12.15; Si37 5.46 5.44 12.15; Si41 4.05 6.50 13.68; Si43 3.98 1.49 13.70; Si44 6.67 4.17 13.70; Si48 1.65 4.10 13.68; C49 3.22 4.94 14.53; Si50 5.84 7.56 14.92; Si52 4.65 3.51 14.78; Si56 0.60 2.32 14.93; Cl73 2.60 5.56 16.14; Cl76 4.91 3.25 16.80", "the saddle": "Si33 0.04 5.43 12.49; Si34 2.73 8.12 12.49; Si36 2.71 2.78 12.26; Si37 5.36 5.45 12.25; Si41 3.97 6.56 13.78; Si43 3.98 1.35 13.65; Si44 6.79 4.18 13.64; Si48 1.63 4.21 13.77; C49 4.67 3.80 16.35; Si50 5.81 7.58 14.90; Si52 5.08 3.08 14.74; Si56 0.58 2.37 14.89; Cl73 3.36 4.09 17.35; Cl76 5.87 2.48 16.90", "the surface after the step": "Si33 0.02 5.48 12.47; Si34 2.68 8.14 12.47; Si36 2.78 2.79 12.26; Si37 5.37 5.38 12.26; Si41 3.84 6.46 13.70; Si43 4.12 1.46 13.72; Si44 6.69 4.03 13.72; Si48 1.70 4.31 13.70; Si50 5.74 7.47 14.90; Si52 4.80 3.36 14.95; Si56 0.68 2.42 14.90"}, "notes_on_the_results": {"doubts": ["By the path's end, Si43–Si52 and Si44–Si52 parted too. The equation doesn't show that, and the energies include it.", "The total spin changes between the saddle and intermediate 1. The crossing between the spin states wasn't calculated, and may lie higher or slow the step.", "The total spin changes between intermediate 1 and the path's end. The crossing between the spin states wasn't calculated, and may lie higher or slow the step."]}, "run_times": ["r²SCAN+rVV10 relaxation in VASP, with the learned potential PET-MAD choosing the steps, 2 runs (80 atoms): 346 to 830 s each on 16 vCPUs (AMD EPYC, Intel Xeon).", "r²SCAN+rVV10 single point in VASP, after a rough start in RPBE, 12 runs (77 to 80 atoms): 351 to 2,181 s each on 32 vCPUs (AMD EPYC, Intel Xeon).", "search for the step's paths with the learned potential PET-MAD and D3(BJ) (80 atoms): 2,068 s on 16 vCPUs (AMD EPYC).", "starts for a second search with the learned potential PET-MAD and D3(BJ) (80 atoms): 212 s on 8 vCPUs (AMD EPYC).", "searches for saddles and their ends with a learned potential, and not DFT (80 atoms): 72 s on one shared H100.", "single points on a second search's paths with the learned potential PET-MAD and D3(BJ) (80 atoms): 105 s on 4 vCPUs (AMD EPYC).", "r²SCAN+rVV10 search for saddles and their ends in VASP, with the learned potential PET-MAD choosing the steps (80 atoms): 60,061 s on 32 vCPUs (Intel Xeon).", "search for the lowest product with the learned potential PET-MAD and D3(BJ) (80 atoms): 140 s on 16 vCPUs (AMD EPYC).", "first guesses at the step's saddles with the learned potential PET-MAD and D3(BJ) (80 atoms): 204 s on 16 vCPUs (AMD EPYC).", "relaxations with a learned potential, and not DFT (77 atoms): 7 s on one shared H100.", "checks of the proposed structures with the learned potential PET-MAD and D3(BJ) (80 atoms): 28 s on 8 vCPUs (Intel Xeon).", "r²SCAN+rVV10 relaxation in VASP, with the learned potential PET-MAD choosing the steps, 5 runs (77 atoms): 286 to 738 s each on 32 vCPUs (AMD EPYC, Intel Xeon).", "r²SCAN+rVV10 relaxation of a molecule in VASP, with the learned potential PET-MAD choosing the steps (3 atoms): 102 s on 8 vCPUs (Intel Xeon).", "r²SCAN+rVV10 single point of a molecule in VASP, after a rough start in RPBE (3 atoms): 145 s on 8 vCPUs (Intel Xeon).", "rev-vdW-DF2 single point of a molecule in VASP, after a rough start in RPBE (3 atoms): 83 s on 8 vCPUs (AMD EPYC).", "RPBE single point of a molecule in VASP, after a rough start in RPBE (3 atoms): 51 s on 8 vCPUs (AMD EPYC).", "HSE06-D3(BJ) single point of a molecule in VASP, after a rough start in RPBE (3 atoms): 69 s on 8 vCPUs (AMD EPYC).", "rev-vdW-DF2 single point in VASP, after a rough start in RPBE, 2 runs (77 to 80 atoms): 390 to 596 s each on 16 vCPUs (AMD EPYC).", "RPBE single point in VASP, after a rough start in RPBE, 2 runs (77 to 80 atoms): 191 to 633 s each on 16 vCPUs (AMD EPYC).", "HSE06-D3(BJ) single point in VASP, after a rough start in RPBE, 3 runs (77 to 80 atoms): 840 to 7,448 s each on 32 vCPUs (AMD EPYC, Intel Xeon).", "rev-vdW-DF2 single point in VASP, after a rough start in RPBE (80 atoms): 423 s on 32 vCPUs (AMD EPYC).", "RPBE single point in VASP, after a rough start in RPBE (80 atoms): 268 s on 32 vCPUs (Intel Xeon).", "r²SCAN+rVV10 force constants by finite differences in VASP, 3 runs (77 to 80 atoms): 6,291 to 8,986 s each on 32 vCPUs (AMD EPYC).", "r²SCAN+rVV10 force constants by finite differences in VASP (3 atoms): 416 s on 8 vCPUs (AMD EPYC)."]}